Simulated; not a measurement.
{"step": "CH3CCHCCH3* → CH3CCH* + CH3C*", "face": "NiAl(110)", "about": "Part of a network of reactions for the thermal atomic layer deposition of NiAl on itself. The slab was cut from the crystal at rev-vdW-DF2's lattice (a = 2.881 Å), and is 6.2 Å thick, with its lowest 50% of atoms held and Al and Ni outermost. In rev-vdW-DF2 it had the lowest surface energy of 8 endings of 5 low-index faces that aren't polar, each in its smallest cell, at chemical potentials midway between those of the film's equilibria with its two neighbouring solids. In rev-vdW-DF2's tests of this slab with Cl, CO and an adatom, a finer k-mesh than the energies' moved an energy of adsorption by up to 0.02 eV (1.2%), a wider cell (where the site was the same) by 0.01 eV (1.1%), and more held layers by 0.04 eV (2.9%), where the percentages are of those energies' mean size.", "method": "Plane-wave PAW DFT in our DFT code. rev-vdW-DF2 made the structures and vibrations, from starts that learned potentials proposed, and r²SCAN+rVV10, optB88-vdW and RPBE are single points on those structures. optB88-vdW is close kin to rev-vdW-DF2, so their agreement shows little, and RPBE has no dispersion, so it binds large fragments too weakly. A star marks what is adsorbed. Each fragment is alone in its cell on a clean face, where a film that grows is crowded and rough. Energies are electronic, with no zero-point energy unless they say so. The slab is Al32Ni32, with its lowest 32 atoms held, in a cell of 0.94 nm² by 22.5 Å, with a dipole correction. Its k-mesh is 2×2 shifted for structures and 3×3 for energies, which are extrapolated from a Gaussian smearing of 0.2 eV. Each energy had a search for lower electronic states. rev-vdW-DF2's also tested for a magnet, and the other methods have spin only where it found one. Wavenumbers are with the slab held still, so by the reduced mass the stretch of a bond to one of its atoms is too low, by up to about half where that atom is much the lighter. Reactants and products are each at their lowest found, and apart, from runs that aren't among those timed here. Atoms count as bonded within 1.22 times the sum of their covalent radii plus 0.1 Å, and hollows of different stacking aren't told apart.", "search": "The learned potential PET-MAD began 18 scans and 40 guesses with the bonds half made, and refined the lowest, which it also tried at 24 other places. Another learned potential climbed from 32 copies of the lowest tops. DFT tried 1 of the lowest paths, and a lower one may exist. Moves between sites and conformers are taken to be faster than the step. One calculator jumped between all these structures, which is the likely cause of any warning on its trajectory's energy.", "known_errors": ["Against 15 barriers of small molecules on Ru, Rh, Ir and NiAl, derived from measurements (three are those of functionals that match molecular beams, one of them RPBE), the mean absolute error was 0.41 eV (46% of the mean size) in rev-vdW-DF2, 0.50 (55%) in r²SCAN+rVV10, 0.35 (39%) in optB88-vdW and 0.16 (18%) in RPBE. On average rev-vdW-DF2 put the 7 from the gas 0.56 eV (77%) too low, the 5 splittings on the surface 0.29 eV (31%) too low and the 3 recombinations 0.28 eV (22%) too high. In rev-vdW-DF2, 29 differences between them of over 0.2 eV (0.87 on average) were 58% off, and 86% had the right sign. So rev-vdW-DF2 missed our pass mark (0.2 eV and 25%, with differences under 50% off and 85% right in sign). RPBE met it. Trends between faces are barely tested. No measured case had a halogen, a precursor or a large ligand, or was on Mo or a silicide.", "A random 162 steps were searched again on PET-MAD alone, about three times as hard and from another seed. In rev-vdW-DF2 its top was over 0.1 eV lower (about 14% of a typical barrier) in 24, and that much higher in 11. Only 10 of the lower ones were converged saddles that lead to the products, and those were at most 0.5 eV lower.", "As a test of the program alone, VASP made r²SCAN+rVV10 single points on the same structures for 1099 steps of smaller fragments without spin. Its barriers differed from our DFT code's by a mean 0.004 eV (0.6% of their mean size), and by at most 0.03."], "outcome": "The top is a saddle that was converged on DFT's forces, with a negative curvature along its mode. DFT relaxations from its two sides gave the structures before and after it. Those could stop at 0.05 eV/Å, so either may be a shelf and no true minimum.", "top_above_the_reactants_eV": {"rev-vdW-DF2": 0.79, "r²SCAN+rVV10": 0.77, "optB88-vdW": 0.88, "RPBE": 0.7, "range": "0.18 eV, 23% of their mean size (0.11 eV without RPBE)"}, "reaction_energy_eV": {"rev-vdW-DF2": -0.23, "r²SCAN+rVV10": -0.28, "optB88-vdW": -0.21, "RPBE": -0.4, "range": "0.19 eV, 68% of their mean size (0.07 eV without RPBE)", "signs": "agree"}, "rates": {"about": "By transition-state theory, at kT/h over the highest in free energy of the top and the two sides, with no tunnelling, diffusion or count of equivalent paths. Where two fragments meet, a constant is per site, and is to be multiplied by both coverages. The adsorbate's atoms vibrate harmonically on a rigid slab, with imaginary modes and those under 50 cm⁻¹ raised to that, which understates the entropy of what is loosely bound.", "°C": [200, 300, 400], "forward": {"rev-vdW-DF2_zero_point_change_to_the_top_eV": -0.05, "rev-vdW-DF2_prefactor_over_the_top_at_300_°C_per_s": "4.2e+12", "log10_rate_constant_per_s": {"rev-vdW-DF2": [4.7, 6.2, 7.2], "r²SCAN+rVV10": [4.9, 6.3, 7.3], "optB88-vdW": [3.8, 5.4, 6.5], "RPBE": [5.7, 6.9, 7.8], "range": [1.9, 1.5, 1.3], "range_without_RPBE": [1.1, 0.9, 0.8]}}, "backward": {"rev-vdW-DF2_zero_point_change_to_the_top_eV": 0.01, "rev-vdW-DF2_prefactor_over_the_top_at_300_°C_per_s": "1.2e+12", "log10_rate_constant_per_s": {"rev-vdW-DF2": [1.2, 3.1, 4.4], "r²SCAN+rVV10": [0.8, 2.8, 4.1], "optB88-vdW": [0.5, 2.5, 3.9], "RPBE": [0.3, 2.4, 3.8], "range": [0.9, 0.7, 0.6], "range_without_RPBE": [0.7, 0.6, 0.5]}}}, "in_rev-vdW-DF2": {"apart": {"CH3CCHCCH3*": "C to 1 Al and 1 Ni (×2); C to 1 Ni", "CH3CCH*": "C to 1 Al and 2 Ni (×2)", "CH3C*": "C to 2 Al and 2 Ni"}, "along_the_path": {"before": {"eV_against_the_top_on_the_structures_mesh": -0.42, "parting_C6–C8_Å": 1.44, "bonded": "C to 2 Al and 1 Ni; C to 1 Al and 1 Ni; C to 1 Al and 2 Ni"}, "top": {"eV_against_the_top_on_the_structures_mesh": 0.0, "parting_C6–C8_Å": 1.89, "bonded": "C to 2 Al and 1 Ni (×2); C to 2 Al and 2 Ni"}, "after": {"eV_against_the_top_on_the_structures_mesh": -0.45, "parting_C6–C8_Å": 2.65, "bonded": "C to 2 Al and 1 Ni (×2); C to 1 Al and 2 Ni"}}, "at_the_top": {"bonds_to_the_slab_Å": {"C5–Ni(s)": [2.02], "C5–Al(s)": [2.15, 2.18], "C6–Ni(s)": [1.92], "C6–Al(s)": [2.3, 2.33], "C8–Ni(s)": [1.99, 2.01], "C8–Al(s)": [2.21, 2.29]}, "own_bonds_Å": {"C1–C5": 1.52, "C5–C6": 1.45, "C6–C8": 1.89, "C8–C9": 1.54}, "bader_charge_e": -2.11, "bader_charges_e": {"C1": 0.03, "C5": -0.83, "C6": -0.43, "C8": -1.0, "C9": 0.04}, "work_function_eV": {"clean": 4.89, "with_it": 4.16}, "d_band_centre_of_the_bonded_atoms_when_clean_eV": -1.53, "largest_move_of_a_slab_atom_Å": 0.27, "wavenumbers_cm-1": "361i 91 115 135 184 207 238 267 312 333 357 450 471 632 899 906 961 981 988 1000 1040 1157 1205 1341 1345 1409 1414 1426 1435 2890 2905 2950 2964 2969 2978 3015", "structure_Å": "C1 0.00 0.00 2.74; H2 0.73 -0.81 2.64; H3 -0.83 -0.37 3.36; H4 0.49 0.83 3.28; C5 -0.52 0.48 1.39; C6 -1.73 1.27 1.44; H7 -2.23 1.24 2.42; C8 -1.83 3.12 1.08; C9 -1.88 3.58 2.55; H10 -0.98 3.29 3.11; H11 -1.96 4.68 2.61; H12 -2.76 3.15 3.08; Al(s) -0.07 2.09 0.02; Al(s) -1.86 -0.50 -0.03; Ni(s) 0.61 -0.30 -0.09; Ni(s) -2.82 1.79 -0.06; Al(s) -3.41 4.24 0.02; Ni(s) -0.82 4.39 -0.07"}}, "run_times": ["a search for a fragment's poses with the learned potential PET-MAD (76 atoms): 503 s on 16 vCPUs (AMD EPYC).", "a search for a step's saddles with the learned potential PET-MAD (76 atoms): 365 s on 16 vCPUs (AMD EPYC).", "rev-vdW-DF2 search for a saddle and its ends in our DFT code, with the learned potential PET-MAD choosing the steps (76 atoms): 378 s on 16 vCPUs (AMD EPYC).", "rev-vdW-DF2 relaxation of a slab in our DFT code (64 atoms): 23 s on 16 vCPUs (AMD EPYC).", "rev-vdW-DF2 single point on a slab in our DFT code, with a search for lower electronic states, 3 runs (64 to 76 atoms): 11 to 216 s each on 16 vCPUs (AMD EPYC).", "r²SCAN+rVV10 single point on a slab in our DFT code, with a search for lower electronic states, 2 runs (64 to 76 atoms): 71 to 189 s each on 16 vCPUs (AMD EPYC).", "optB88-vdW single point on a slab in our DFT code, with a search for lower electronic states, 2 runs (64 to 76 atoms): 18 to 52 s each on 16 vCPUs (AMD EPYC).", "RPBE single point on a slab in our DFT code, with a search for lower electronic states, 2 runs (64 to 76 atoms): 17 to 43 s each on 16 vCPUs (AMD EPYC).", "searches for saddles and their ends with a learned potential, and not DFT (76 atoms): 22 s on one shared H100.", "rev-vdW-DF2 force constants of an adsorbate by finite differences in our DFT code, 2 runs (76 atoms): 462 to 468 s each on 16 vCPUs (AMD EPYC)."]}